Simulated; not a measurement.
{"formula": "PrBi2O4I", "space_group": "P4/mmm", "property": "phonon spectrum", "method": {"name": "harmonic phonons by finite displacements in r²SCAN", "program": "Our DFT code for the forces and phonopy 4.13 for the interpolation, with our own scripts for the force constants and sums", "known_error": "In our tests of r²SCAN on insulators without moments, the highest optical frequency at Γ, without any longitudinal shift, was typically 1.3% from the measured one (91 crystals) and the entropy at 298 K 1.2% (62), with nine in ten within about 6 and 4%, but one soft polar mode was 30% too low."}, "notes": ["The force constants are from frozen waves at 7 distinct wavevectors, on a superlattice that is at least 11 Å across.", "The LO–TO splitting is from Born charges and ε∞ found by perturbation theory in our DFT code with r²SCAN.", "The sums over the modes are given whether or not the crystal survives to each temperature, and leave out anharmonicity and thermal expansion.", "The sums also lack the part of the 4f electrons that are held in the core.", "An instability between the calculated wavevectors could be missed, as could a weak one to a uniform strain.", "The Debye temperature is that of a Debye spectrum with the same mean frequency, and can lie far from the usual one, which rests on the sound waves.", "The dispersion's lines are in the reciprocal axes of the conventional cell, and run from Γ up to the wave that doubles the primitive cell. A point with * is interpolated, which is least sure for the lowest branches, and can make a real mode imaginary. At ζ = 0 the longitudinal modes have their shift for that direction.", "The vibrations are calculated without spin–orbit coupling, which can shift them with such heavy atoms.", "Our tests of these vibrations against measurement had no crystal with a partly filled 4f shell in the core.", "The remaining notes are on the crystal's structure and ground state.", "Pr is calculated as trivalent, with its 4f electrons held in the core, so their moment and levels are left out. Its PAW file is pslibrary's, regenerated with an added f projector that was set by agreement with VASP.", "Pr's filled 4f level can really lie above the anions' bands, and narrow the gap greatly.", "The gap in r²SCAN is typically 20 to 30% too narrow, by our tests.", "With spin–orbit coupling a gap in r²SCAN is usually too narrow, so it needn't be nearer the real one than the gap without.", "The ground state's values with spin–orbit coupling are our DFT code's without it, plus the changes that VASP finds in r²SCAN, since our DFT code can't add it with our PAW files that hold 4f electrons in the core."], "caution": "The crystal's structure or ground state is in some doubt; see the notes after the results.", "values": {"has_imaginary_modes": false, "highest_frequency_cm-1": 531, "optical_frequencies_at_gamma_cm-1": [50, 50, 56, 56, 67, 105, 105, 114, 197, 251, 251, 253, 253, 300, 393, 396, 417, 417, 434, 434, 510], "frequencies_at_zone_boundary_cm-1": {"Z": [21, 21, 40, 44, 44, 57, 57, 73, 106, 106, 119, 198, 251, 251, 253, 253, 300, 396, 417, 417, 433, 433, 509, 510], "X": [48, 60, 62, 63, 71, 82, 92, 100, 106, 140, 171, 183, 241, 330, 361, 362, 365, 373, 376, 399, 399, 454, 463, 481], "R": [48, 61, 62, 63, 79, 84, 86, 104, 106, 128, 176, 183, 242, 332, 359, 363, 367, 370, 376, 398, 403, 444, 472, 480], "M": [62, 90, 90, 97, 97, 110, 120, 121, 134, 134, 193, 193, 211, 224, 240, 286, 286, 296, 336, 336, 440, 505, 518, 531], "A": [63, 90, 90, 99, 99, 114, 116, 120, 132, 132, 193, 193, 212, 224, 239, 287, 287, 296, 336, 336, 443, 512, 516, 524]}, "dispersion_cm-1": {"(ζ, 0, 0)": {"ζ = 0": [0, 0, 0, 50, 56, 56, 63, 67, 105, 112, 114, 197, 251, 253, 253, 300, 393, 396, 398, 417, 434, 434, 482, 510], "ζ = 1/8*": [16, 28, 44, 51, 58, 62, 71, 71, 106, 108, 129, 188, 261, 261, 262, 305, 388, 393, 399, 415, 431, 436, 483, 505], "ζ = 1/4*": [39, 45, 55, 61, 62, 74, 83, 88, 106, 113, 154, 179, 257, 284, 288, 327, 378, 391, 397, 406, 424, 444, 479, 494], "ζ = 3/8*": [48, 57, 61, 62, 64, 82, 89, 98, 106, 131, 173, 175, 246, 313, 325, 350, 376, 384, 389, 397, 409, 452, 469, 485], "ζ = 1/2": [48, 60, 62, 63, 71, 82, 92, 100, 106, 140, 171, 183, 241, 330, 361, 362, 365, 373, 376, 399, 399, 454, 463, 481]}, "(ζ, ζ, 0)": {"ζ = 0": [0, 0, 0, 50, 56, 56, 63, 67, 105, 112, 114, 197, 251, 253, 253, 300, 393, 396, 398, 417, 434, 434, 482, 510], "ζ = 1/8*": [25, 33, 56, 59, 61, 71, 71, 80, 102, 121, 129, 185, 233, 243, 298, 300, 386, 397, 406, 411, 423, 446, 487, 502], "ζ = 1/4*": [57, 63, 64, 74, 76, 84, 94, 99, 107, 154, 158, 169, 205, 231, 286, 316, 356, 382, 389, 398, 416, 478, 498, 504], "ζ = 3/8*": [61, 85, 85, 89, 96, 97, 101, 113, 123, 151, 183, 184, 203, 235, 253, 299, 312, 319, 358, 360, 433, 500, 512, 521], "ζ = 1/2": [62, 90, 90, 97, 97, 110, 120, 121, 134, 134, 193, 193, 211, 224, 240, 286, 286, 296, 336, 336, 440, 505, 518, 531]}, "(0, 0, ζ)": {"ζ = 0": [0, 0, 0, 50, 50, 56, 56, 90, 105, 105, 114, 198, 251, 251, 253, 253, 300, 396, 417, 417, 434, 434, 509, 510], "ζ = 1/8*": [7, 7, 13, 49, 49, 56, 56, 88, 105, 105, 115, 198, 251, 251, 253, 253, 300, 396, 417, 417, 434, 434, 509, 510], "ζ = 1/4*": [14, 14, 26, 47, 47, 56, 56, 83, 105, 105, 117, 198, 251, 251, 253, 253, 300, 396, 417, 417, 433, 433, 509, 510], "ζ = 3/8*": [19, 19, 36, 45, 45, 57, 57, 77, 106, 106, 119, 198, 251, 251, 253, 253, 300, 396, 417, 417, 433, 433, 509, 510], "ζ = 1/2": [21, 21, 40, 44, 44, 57, 57, 73, 106, 106, 119, 198, 251, 251, 253, 253, 300, 396, 417, 417, 433, 433, 509, 510]}}, "density_of_states": {"bin_width_cm-1": 40, "percent_of_modes": [1, 17, 19, 5, 7, 3, 6, 6, 6, 10, 7, 4, 8, 0]}, "mean_frequency_cm-1": 236, "mean_frequency_by_element_cm-1": {"Pr": 140, "Bi": 106, "O": 367, "I": 69}, "debye_temperature_of_the_mean_frequency_K": 453, "widest_gap_cm-1": 0, "zero_point_energy_meV_per_atom": 43.9, "vibrational_free_energy_meV_per_atom": {"50 K": 43, "100 K": 39, "200 K": 22, "298 K": -5, "600 K": -127, "1000 K": -346}, "vibrational_entropy_J_per_K_mol_atoms": {"50 K": 4.2, "100 K": 11.0, "200 K": 21.9, "298 K": 30.1, "600 K": 46.2, "1000 K": 58.7}, "isochoric_heat_capacity_J_per_K_mol_atoms": {"50 K": 7.1, "100 K": 12.6, "200 K": 19.0, "298 K": 21.7, "600 K": 24.0, "1000 K": 24.6}, "isochoric_specific_heat_at_298_K_J_per_g_K": 0.232, "mean_on_site_force_constant_N_per_m": {"Pr": 195, "Bi": 184, "O": 135, "I": 38}, "rms_displacement_along_one_axis_at_298_K_Å": {"Pr": 0.079, "Bi": 0.081, "O": 0.088, "I": 0.121}, "rms_displacement_along_one_axis_at_0_K_Å": {"Pr": 0.033, "Bi": 0.031, "O": 0.057, "I": 0.045}, "rms_displacement_by_axis_at_298_K_Å": {"Pr": {"c": 0.094, "perpendicular to c": 0.07}, "Bi": {"c": 0.082, "perpendicular to c": 0.08}, "O": {"c": 0.099, "perpendicular to c": 0.082}, "I": {"c": 0.132, "perpendicular to c": 0.116}}}, "structure": {"cell": {"a": 3.993, "c": 9.766}, "sites": [["Pr", "1a", 0, 0, 0], ["Bi", "2h", 0.5, 0.5, 0.2598], ["O", "4i", 0, 0.5, 0.1519], ["I", "1b", 0, 0, 0.5]], "relaxed_in": "r²SCAN", "starting_structure": "a measured one from the Crystallography Open Database"}, "ground_state": {"method": "r²SCAN", "program": "our DFT code", "energy_above_hull_meV_per_atom": 0, "magnetic_order_without_4f_moments": "none"}, "notes_on_the_results": {"notes": ["The optical frequencies at Γ are without the shift of the longitudinal modes, which takes none above the highest.", "The zone's boundary is listed only where a wave doubles the cell. The softest mode there has 71% of its kinetic energy on Bi and 21% on Pr, and moves the atoms mostly perpendicular to c.", "The spectrum has no gap wider than 6 cm⁻¹.", "The remaining notes are on the crystal's structure and ground state.", "The ground state's band edges weren't searched for again with spin–orbit coupling, so its gap with that may be too wide."]}, "run_times": {"this_property": ["Our DFT code, r²SCAN single point, 9 runs (8 atoms, 144 k-points): 13 to 35 s each on 4 vCPUs (AMD EPYC), summing to 3.9 min.", "Our DFT code, r²SCAN single point, 24 runs: from 11 s (16 atoms, 72 k-points) to 38 s (32 atoms, 36 k-points) on 16 vCPUs (AMD EPYC), summing to 8.1 min.", "Our DFT code, r²SCAN DFPT permittivity and Born charges with their ground state (8 atoms, 100 k-points, 400-point k-mesh for the field's response in a reduced basis, 864-point k-mesh for the sum of the electric susceptibility): 2.2 min on 4 vCPUs (AMD EPYC).", "phonopy, phonon spectrum and thermal properties from given force constants (8 atoms): 2 s on 4 vCPUs (AMD EPYC).", "phonopy, phonon density of states from given force constants (8 atoms): 2 s on 4 vCPUs (AMD EPYC).", "phonopy, phonon dispersion from given force constants (8 atoms): 2 s on 4 vCPUs (AMD EPYC).", "Together these used 2.6 vCPU-hours."]}}